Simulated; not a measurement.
{"formula": "CsAlO2", "space_group": "Fd-3m", "property": "elastic stiffness", "method": {"name": "r²SCAN, from the stresses under strains of about 1% with the atoms relaxed, at 0 K", "program": "dft", "known_error": "In our tests of r²SCAN on semiconductors and insulators without moments, the bulk modulus was typically 6% from the measured one (167 crystals), and the shear modulus 4%, mostly too high (57)."}, "notes": ["The constants are the independent ones, in Voigt's notation.", "The first three moduli are a polycrystal's, as Hill's means of Reuss's and Voigt's bounds, and they give the sound speeds and the Debye temperature. The hydrostatic bulk modulus is a single crystal's, in the limit of zero pressure. The minimum conductivity is Cahill's estimate of what vibrations alone would carry in the same solid fully disordered, at high temperature, and isn't the crystal's.", "An elastically stable crystal can still have unstable vibrations.", "The remaining notes are on the crystal's structure and ground state.", "The gap in r²SCAN is typically 20 to 30% too narrow, by our tests."], "caution": "Some of these results are doubtful; see the notes after them.", "structure": {"origin_choice": 2, "cell": {"a": 8.126}, "sites": [["Cs", "8a", 0.125, 0.125, 0.125], ["Al", "8b", 0.375, 0.375, 0.375], ["O", "16d", 0.5, 0.5, 0.5]], "relaxed_in": "r²SCAN", "starting_structure": "a measured one from the Crystallography Open Database"}, "values": {"bulk_modulus_GPa": 102, "shear_modulus_GPa": 52.9, "young_modulus_GPa": 135, "poisson_ratio": 0.28, "elastically_stable": true, "elastic_constants_GPa": {"C11": 137, "C12": 84.6, "C44": 84.1}, "density_g_per_cm3": 4.75, "hydrostatic_bulk_modulus_GPa": 102, "bulk_modulus_bounds_GPa": [102, 102], "shear_modulus_bounds_GPa": [44.7, 61.0], "universal_anisotropy_index": 1.8, "bulk_over_shear_modulus": 1.93, "young_moduli_along_x_y_z_GPa": [72.7, 72.7, 72.7], "linear_compressibilities_along_x_y_z_per_TPa": [3.26, 3.26, 3.26], "longitudinal_sound_speed_km_per_s": 6.03, "transverse_sound_speed_km_per_s": 3.34, "mean_sound_speed_km_per_s": 3.72, "debye_temperature_K": 432, "minimum_lattice_thermal_conductivity_W_per_m_K": 1.1}, "ground_state": {"method": "r²SCAN", "program": "dft", "energy_above_hull_meV_per_atom": 0, "magnetic_order": "none"}, "notes_on_the_results": {"notes": ["The crystal is so anisotropic that its polycrystal's shear modulus, and what follows from that, is only a rough guide."]}, "run_times": {"this_property": ["r²SCAN relaxation in a fixed cell for the elastic constants, 2 runs (8 atoms, 5×5×5 k-mesh, 4 steps): 6 to 9 s each on 4 vCPUs."]}}